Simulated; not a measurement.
{"formula": "Ba7Ti2Nb4O21", "space_group": "R-3m", "property": "phonon spectrum", "method": {"name": "harmonic phonons by finite displacements in r²SCAN", "program": "The DFT code for the forces and phonopy 4.13 for the interpolation, with our own scripts for the force constants and sums", "known_error": "In our tests of r²SCAN on insulators without moments, the highest optical frequency at Γ, without any longitudinal shift, was typically 1.3% from the measured one (91 crystals) and the entropy at 298 K 1.2% (62), with nine in ten within about 6 and 4%, but one soft polar mode was 30% too low."}, "notes": ["The force constants are from frozen waves at 4 distinct wavevectors, on a superlattice that is at least 11 Å across.", "The LO–TO splitting is from Born charges and ε∞ found by perturbation theory with r²SCAN.", "The optical frequencies at Γ are without the shift of the longitudinal modes.", "The sums over the modes are given whether or not the crystal survives to each temperature, and leave out anharmonicity and thermal expansion.", "An instability between the calculated wavevectors could be missed, as could a weak one to a uniform strain.", "The Debye temperature is that of a Debye spectrum with the same mean frequency, and can lie far from the usual one, which rests on the sound waves.", "The dispersion's lines are in the reciprocal axes of the conventional cell, and run from Γ up to the wave that doubles the primitive cell. A point with * is interpolated, which is least sure for the lowest branches, and can make a real mode imaginary. At ζ = 0 the longitudinal modes have their shift for that direction. Only the lowest and the highest modes are listed, and … stands for the rest.", "Wavevectors q are in the reciprocal axes of the conventional cell.", "The remaining notes are on the crystal's structure and ground state.", "In a wide-gap oxide of Ti, V, Nb, Ta, Mo or W, the gap in r²SCAN is typically 0 to 15% below the measured edge of absorption, by our tests."], "structure": {"cell": {"a": 5.775, "c": 49.599}, "sites": [["Ba", "3a", 0, 0, 0], ["Ba", "6c", 0, 0, 0.1497], ["Ba", "6c", 0, 0, 0.236], ["Ba", "6c", 0, 0, 0.3817], ["Ti", "6c", 0, 0, 0.0749], ["Nb", "6c", 0, 0, 0.3079], ["Nb", "6c", 0, 0, 0.4559], ["O", "9e", 0.5, 0, 0], ["O", "18h", 0.1626, 0.8374, 0.0927], ["O", "18h", 0.1636, 0.8364, 0.4729], ["O", "18h", 0.1642, 0.8358, 0.7128]], "relaxed_in": "r²SCAN", "starting_structure": "a calculated one from the Materials Project"}, "values": {"has_imaginary_modes": false, "highest_frequency_cm-1": 857, "optical_frequencies_at_gamma_cm-1": [50, 50, 59, 59, 87, 93, 93, 95, 98, 100, 100, 107, 112, 112, 114, 115, 116, 119, 119, 124, 130, 130, 146, 147, 147, 151, 151, 151, 151, 158, 167, 167, 170, 171, 171, 178, 178, 180, 199, 199, 207, 226, 226, 230, 230, 237, 243, 259, 277, 279, 279, 286, 286, 292, 292, 292, 303, 303, 308, 317, 317, 323, 334, 334, 360, 360, 383, 383, 399, 399, 416, 418, 418, 424, 430, 442, 447, 462, 479, 479, 515, 515, 516, 516, 566, 566, 567, 567, 567, 684, 684, 693, 693, 733, 744, 777, 788, 851, 852], "highest_longitudinal_frequency_at_gamma_cm-1": 857, "frequencies_at_zone_boundary_cm-1": {"q = (0, 0, 3/2)": [26, 26, 30, 30, 50, 66, 75, 75, 81, 81, 96, 98, 107, 107, 109, 109, 110, 114, 117, 119, 119, 123, 128, 130, 130, 147, 147, 152, 152, 153, 153, 154, 162, 162, 168, 169, 172, 172, 178, 179, 179, 199, 199, 208, 226, 226, 229, 229, 236, 242, 260, 276, 276, 277, 288, 288, 291, 291, 293, 307, 309, 309, 320, 320, 325, 325, 365, 365, 380, 380, 400, 400, 415, 418, 418, 421, 422, 439, 439, 457, 462, 479, 479, 516, 516, 516, 516, 565, 565, 567, 567, 684, 684, 688, 693, 693, 733, 754, 778, 788, 851, 857], "q = (1/2, 0, 1/2)": [69, 73, 73, 77, 88, 89, 90, 93, 93, 96, 100, 101, 102, 102, 102, 103, 105, 105, 116, 120, 137, 140, 142, 144, 154, 156, 157, 160, 166, 171, 172, 179, 182, 183, 190, 198, 200, 203, 208, 208, 213, 223, 223, 233, 234, 240, 244, 263, 266, 267, 267, 275, 284, 290, 300, 305, 308, 312, 314, 320, 322, 326, 338, 345, 345, 347, 350, 351, 365, 366, 371, 375, 384, 402, 412, 423, 427, 431, 443, 447, 456, 460, 463, 487, 504, 512, 543, 543, 571, 573, 617, 620, 685, 694, 730, 748, 754, 764, 764, 790, 840, 840], "q = (0, 1/2, 1)": [69, 73, 73, 77, 88, 90, 91, 91, 93, 96, 100, 101, 102, 102, 102, 103, 105, 106, 116, 122, 132, 139, 149, 150, 150, 151, 159, 163, 164, 170, 171, 181, 182, 183, 188, 194, 201, 207, 208, 210, 215, 222, 222, 233, 235, 237, 242, 263, 265, 266, 273, 279, 283, 284, 299, 301, 310, 310, 314, 322, 327, 333, 336, 337, 345, 346, 350, 352, 365, 371, 372, 372, 384, 402, 413, 419, 431, 432, 442, 448, 456, 456, 463, 490, 505, 512, 542, 544, 572, 572, 614, 623, 685, 694, 730, 748, 754, 764, 764, 790, 840, 840]}, "dispersion_cm-1": {"(ζ, 0, 0)": {"ζ = 0": [0, 0, 0, 50, 57, 59, 59, 87, 93, 93, 95, 98, 100, 100, 107, 112, 112, 114, 115, 116, 119, "…", 773, 777, 788, 851, 852], "ζ = 3/4*": [45, 48, 63, 66, 73, 79, 86, 90, 92, 99, 100, 101, 102, 106, 107, "…", 769, 780, 784, 847, 848], "ζ = 3/2": [69, 73, 73, 77, 88, 89, 91, 91, 93, 96, 100, 101, 102, 102, 102, 103, "…", 754, 764, 764, 790, 840, 840]}, "(ζ, ζ, 0)": {"ζ = 0": [0, 0, 0, 50, 57, 59, 59, 87, 93, 93, 95, 98, 100, 100, 107, 112, 112, 114, 115, 116, 119, "…", 773, 777, 788, 851, 852], "ζ = 1/3*": [67, 73, 73, 89, 91, 92, 93, 95, 96, 97, 98, 98, 98, 103, 104, "…", 753, 763, 774, 774, 836, 837], "ζ = 1/2": [69, 73, 73, 77, 88, 90, 91, 91, 93, 96, 100, 101, 102, 102, 102, "…", 764, 764, 790, 840, 840]}, "(0, 0, ζ)": {"ζ = 0": [0, 0, 0, 50, 50, 59, 59, 93, 93, 95, 98, 100, 100, 101, 107, 112, 112, 115, 116, 116, 119, 119, 125, "…", 755, 777, 789, 851, 857], "ζ = 3/4*": [14, 14, 29, 41, 41, 67, 67, 84, 88, 88, 97, 98, 104, 104, 109, 111, 111, 115, 116, 119, 119, 121, "…", 754, 777, 789, 851, 857], "ζ = 3/2": [26, 26, 30, 30, 50, 66, 75, 75, 81, 81, 96, 98, 107, 107, 109, 109, 110, 114, 117, 119, 119, 123, "…", 753, 778, 788, 851, 857]}}, "density_of_states": {"bin_width_cm-1": 50, "percent_of_modes": [1, 10, 13, 13, 9, 9, 10, 6, 7, 4, 3, 3, 2, 2, 2, 3, 2, 0]}, "mean_frequency_cm-1": 315, "mean_frequency_by_element_cm-1": {"Ba": 109, "Ti": 321, "Nb": 254, "O": 394}, "debye_temperature_of_the_mean_frequency_K": 603, "widest_gap_cm-1": 46, "branch_groups": [{"branches": 100, "range_cm-1": [0, 790], "kinetic_energy_percent": {"O": 61, "Ba": 21, "Nb": 12}}, {"branches": 2, "range_cm-1": [836, 857], "kinetic_energy_percent": {"O": 93}}], "zero_point_energy_meV_per_atom": 58.5, "vibrational_free_energy_meV_per_atom": {"50 K": 58, "100 K": 56, "200 K": 45, "298 K": 25, "600 K": -73, "1000 K": -259}, "vibrational_entropy_J_per_K_mol_atoms": {"50 K": 1.8, "100 K": 6.4, "200 K": 15.5, "298 K": 22.9, "600 K": 38.3, "1000 K": 50.5}, "isochoric_heat_capacity_J_per_K_mol_atoms": {"50 K": 4.0, "100 K": 9.7, "200 K": 16.7, "298 K": 20.1, "600 K": 23.4, "1000 K": 24.4}, "isochoric_specific_heat_at_298_K_J_per_g_K": 0.387, "mean_on_site_force_constant_N_per_m": {"Ba": 114, "Ti": 368, "Nb": 512, "O": 181}, "rms_displacement_along_one_axis_at_298_K_Å": {"Ba": 0.081, "Ti": 0.066, "Nb": 0.063, "O": 0.089}, "rms_displacement_along_one_axis_at_0_K_Å": {"Ba": 0.036, "Ti": 0.038, "Nb": 0.032, "O": 0.059}, "rms_displacement_by_axis_at_298_K_Å": {"Ba": {"c": 0.082, "perpendicular to c": 0.08}, "Ti": {"c": 0.063, "perpendicular to c": 0.067}, "Nb": {"c": 0.061, "perpendicular to c": 0.064}, "O": {"c": 0.087, "perpendicular to c": 0.089}}}, "ground_state": {"method": "r²SCAN", "program": "dft", "energy_above_hull_meV_per_atom": 1, "magnetic_order": "none"}, "notes_on_the_results": {"notes": ["The zone's boundary is listed only where a wave doubles the cell. The softest mode there has 50% of its kinetic energy on Ba, 23% on O and 21% on Nb, and moves the atoms mostly perpendicular to c."]}, "run_times": {"this_property": ["r²SCAN single point, 108 runs: from 21 s (34 atoms, 128 k-points) to 1.9 min (68 atoms, 64 k-points) on 16 vCPUs (AMD EPYC), summing to 2.5 h.", "r²SCAN DFPT permittivity and Born charges with their ground state (34 atoms, 25 k-points, further k-points of its own for the field's response): 42 s on 16 vCPUs (AMD EPYC).", "phonopy, phonon spectrum and thermal properties from given force constants (34 atoms): 10 s on 4 vCPUs (AMD EPYC).", "phonopy, phonon density of states from given force constants (34 atoms): 5 s on 4 vCPUs (AMD EPYC).", "phonopy, phonon dispersion from given force constants (34 atoms): 2 s on 4 vCPUs (AMD EPYC).", "Together these used 39 vCPU-hours."]}}